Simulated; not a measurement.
{"formula": "Rb2NpO4", "space_group": "I4/mmm", "property": "electric field gradients and quadrupole couplings", "method": {"name": "r²SCAN+U (U = 1 eV on Np)", "program": "dft", "known_error": "In our tests on 74 crystals, none a known magnet or with a U, 83 quadrupole couplings lay typically 10% from the measured ones, but small ones can be far off, and in four salts with nearly degenerate d orbitals Fe's Mössbauer splittings were mostly 1.6 to 3 times too large."}, "notes": ["The gradients are for atoms at rest. Vzz is the tensor's principal value of largest size. A coupling is the size of eQVzz/h, for the isotope's tabulated quadrupole moment Q (Stone, IAEA, INDC(NDS)-0833, 2021). A site's number counts its element's sites in the structure's order.", "Spin–orbit coupling is left out, which can move the gradients at and beside Np. In our tests it moved some heavy elements' by next to nothing, and Bi's in Bi₂Se₃ by over half.", "The gradients are those of the magnetic state, whose order, uneven filling of the orbitals or slight distortion can give a site a gradient or an asymmetry that the structure's symmetry forbids. Where it makes a site's atoms differ, the largest is given. An NQR line leaves out the hyperfine field of that order, which would split it.", "The remaining notes are on the crystal's structure and ground state.", "The ground state's moments on neptunium are the spins alone, without the orbital moments that spin–orbit coupling brings. The real moments on neptunium, and their order, may be quite different, or they may vanish.", "With spin–orbit coupling a gap in r²SCAN+U is usually too narrow, so it needn't be nearer the real one than the gap without.", "r²SCAN+U can choose the wrong magnetic order, or give one to a crystal that really has none."], "caution": "Some of these results are doubtful; see the notes after them.", "values": {"sites": {"Rb": {"Vzz_1e21_V_per_m2": -1.37, "asymmetry": 0.0, "Vzz_axis": "along c (towards a neighbouring O)", "isotope": "87Rb", "quadrupole_coupling_size_MHz": 4.42, "highest_NQR_line_MHz": 2.21}, "Np": {"Vzz_1e21_V_per_m2": null}, "O1": {"Vzz_1e21_V_per_m2": -3.79, "asymmetry": 0.95, "isotope": "17O", "quadrupole_coupling_size_MHz": 2.35, "highest_NQR_line_MHz": 0.626}, "O2": {"Vzz_1e21_V_per_m2": 3.57, "asymmetry": 0.0, "isotope": "17O", "quadrupole_coupling_size_MHz": 2.21, "highest_NQR_line_MHz": 0.663}}}, "structure": {"cell": {"a": 4.339, "c": 13.855}, "sites": [["Rb", "4e", 0, 0, 0.3479], ["Np", "2a", 0, 0, 0], ["O", "4c", 0, 0.5, 0], ["O", "4e", 0, 0, 0.1374]], "relaxed_in": "r²SCAN+U (U = 1 eV on Np)", "starting_structure": "a calculated one from the Materials Project"}, "ground_state": {"method": "r²SCAN+U", "program": "dft", "energy_above_hull_meV_per_atom": 0, "magnetic_order": "antiferromagnetic"}, "notes_on_the_results": {"notes": ["In 10²¹ V/m², Vzz comes out as +44.6 (asymmetry 0.00) at Np. That isn't given as a value, since the f shell may be partly filled, and this calculation can't be relied on for which of its orbitals are filled.", "Where the asymmetry is near 1, Vzz's sign and axis say little.", "The remaining notes are on the crystal's structure and ground state.", "The electrons with a U may settle in several states, and this is the lowest that a search found in this cell."]}, "run_times": {"this_property": ["r²SCAN+U single point with electric field gradients (14 atoms, 144 k-points, spin-polarised): 17 s on 16 vCPUs (AMD EPYC)."]}}